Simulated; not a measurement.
{"formula": "YMnGe", "space_group": "Pnma", "property": "altermagnetism and spin splitting", "method": {"name": "r²SCAN", "program": "dft", "known_error": "Its classing of a given order agreed with a second analysis for all 137 antiferromagnets in our tests, so it is as sure as the calculated order and structure."}, "notes": ["In the calculated order, spins are opposed in all of the Mn–Mn pairs at 3.01 Å and in none at 4.14 Å. The real crystal's pattern can be another.", "The remaining notes are on the crystal's structure and ground state.", "A real form can lie above another if it is made at high pressure or temperature. DFT can also misrank two forms, as r²SCAN puts rutile above anatase, and hcp Co above bcc.", "A non-collinear magnetic order, of which none was calculated, may be lower.", "r²SCAN can give a metal moments that are too large, or that the real one lacks, and can choose the wrong order.", "r²SCAN's large moments on Mn made several metals' volumes over 5% too large in our tests."], "caution": "The crystal's structure or ground state is in some doubt; see the notes after the results.", "values": {"is_altermagnet": false, "largest_spin_moment_within_a_sphere_μB": 3.84, "best_other_order_less_best_altermagnet_meV_per_magnetic_atom": -26}, "structure": {"cell": {"a": 7.102, "b": 4.136, "c": 8.177}, "sites": [["Y", "4c", 0.0235, 0.25, 0.1753], ["Mn", "4c", 0.1389, 0.25, 0.5582], ["Ge", "4c", 0.2742, 0.25, 0.8797]], "relaxed_in": "r²SCAN", "starting_structure": "a measured one from the Crystallography Open Database"}, "ground_state": {"method": "r²SCAN", "program": "dft", "energy_above_hull_meV_per_atom": 12, "magnetic_order": "antiferromagnetic"}, "notes_on_the_results": {"notes": ["It isn't an altermagnet, since a translation takes one spin's atoms to the other's, which makes the two spins' bands the same at every k-point. Of the orders that were searched, the best altermagnet lies 26 meV per Mn higher. That compares the best order of each sort on the structure and k-points of the search's rougher runs, and so leaves out what each gains by relaxing.", "The remaining notes are on the crystal's structure and ground state.", "The crystal lies 12 meV per atom above another structure of this formula, one built by analogy with a form of YMnSi, in space group P4/nmm.", "In its magnetic order, a distortion strains the crystal by up to 0.3% and shifts atoms by up to 0.01 Å, which is averaged out in the structure that is given."]}}